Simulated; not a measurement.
{"formula": "MgNi4As2", "space_group": "P4_2/mnm", "property": "Bader charges", "method": {"name": "r²SCAN, with Bader's analysis of the density", "program": "our DFT code", "known_error": "In our tests on over 100 crystals, our DFT code's and VASP's mean charges of an element differed by 0.01 e in the median, and by about 0.3 e at most, in perchlorates, where our DFT code's match a calculation with all the electrons."}, "notes": ["A Bader charge is not an oxidation state: in a salt it's usually smaller, and in an alloy it also counts how the atoms share the space.", "Our own script averages the atoms' charges, and gives any maximum of the density on a bond between two like atoms of a non-metal or metalloid to those atoms.", "Electrons between the atoms, as in an electride, count as an atom's unless the density has a maximum there."], "values": {"mean_charges_e": {"Mg": 1.67, "Ni": -0.06, "As": -0.71}, "mean_basin_volumes_Å3": {"Mg": 6.0, "Ni": 12.3, "As": 19.0}}, "structure": {"cell": {"a": 7.146, "c": 3.644}, "sites": [["Mg", "2a", 0, 0, 0], ["Ni", "8i", 0.1652, 0.5782, 0], ["As", "4f", 0.2733, 0.2733, 0]], "relaxed_in": "r²SCAN", "starting_structure": "a calculated one, made by putting other elements into a structure from the Materials Project or the Crystallography Open Database and relaxing it with the learned potential PET-OMat"}, "ground_state": {"method": "r²SCAN", "program": "our DFT code", "energy_above_hull_meV_per_atom": 11, "magnetic_order": "none"}, "run_times": {"this_property": ["Our DFT code, r²SCAN single point with Bader charges (14 atoms, 450 k-points): 54 s on 4 vCPUs (Intel Xeon)."]}}